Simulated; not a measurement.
{"formula": "MgSe2", "space_group": "Pa-3", "property": "point defect", "of": {"defect": "O on Se's site"}, "method": {"name": "r²SCAN supercell at one k-point, searched from several starting structures in PBEsol, corrected for its size, and set against HSE06's band edges", "program": "VASP 6.6.1, with our DFT code for the band edges and the permittivity, and pydefect 0.10.1 for the correction"}, "notes": ["An electron that might trap itself beside it wasn't sought. Only the nearest neighbours are listed, so longer bonds may be left out. HSE06 often makes so wide a gap too narrow, by a few tenths of an eV or, in the widest, by over 2 eV, so levels may lie further from one edge or both than is given, and one just inside the true gap may be missed. The edges' error also passes into the formation energies of charged states, and of those with a shallow or localised carrier.", "The remaining notes are on the crystal's structure and ground state.", "The gap in r²SCAN is typically 20 to 30% too narrow, by our tests."], "structure": {"cell": {"a": 6.473}, "sites": [["Mg", "4a", 0, 0, 0], ["Se", "8c", 0.394, 0.394, 0.394]], "relaxed_in": "r²SCAN", "starting_structure": "a calculated one from the Materials Project"}, "values": {"host_band_gap_eV": 2.64, "stable_charges": [0, -1, -2], "transition_levels": [{"charges": "0/-1", "above_valence_band_eV": 1.14, "below_conduction_band_eV": 1.5}, {"charges": "-1/-2", "above_valence_band_eV": 1.46, "below_conduction_band_eV": 1.18}], "formation_energy_with_fermi_level_at_valence_band_top_eV": {"0": 2.42, "-1": 3.56, "-2": 5.02}, "formation_energy_with_fermi_level_in_mid_gap_eV": 2.24, "growth_for_these_energies": {"favours_the_defect": "most", "chemical_potentials_from_elements_at_0_K_eV": {"O": -2.96, "Se": 0.0}, "in_equilibrium_with": ["elemental Se", "solid MgO from the Materials Project"]}, "unpaired_electrons": {"0": 0, "-1": 1, "-2": 0}, "capture_of_a_carrier": {"charge_before": -2, "captures": "hole", "zero_phonon_line_eV": 1.46, "relaxation_energy_eV": 0.5, "mean_phonon_energy_meV": 24, "huang_rhys_factor": 20.9, "classical_barrier_to_nonradiative_capture_eV": 0.46, "emission_peak_if_radiative_eV": 0.96, "emission_width_at_300_K_eV": 0.39}}, "ground_state": {"method": "r²SCAN", "program": "our DFT code", "energy_above_hull_meV_per_atom": 0, "magnetic_order": "none"}, "notes_on_the_results": {"notes": ["Charges from +2 to −2 were calculated, in a supercell of 48 atoms whose images lie 11.2 Å apart. There, at one mean-value k-point, away from Γ, VASP relaxed 18 defect structures with PBEsol, and then, with r²SCAN, the best at each charge that the defect held. A relaxation stops, often at its first step in the second functional, once it is predicted to gain under 4 meV more in the first or 8 meV in the second, and that gain is counted. One that runs out of steps may have up to 50 meV left. The size correction (after Kumagai and Oba) uses a static permittivity of 10.1.", "Aligned by the mean electrostatic potential, HSE06's valence-band top lies 0.34 eV below r²SCAN's, and its conduction-band bottom 0.23 eV above r²SCAN's, whose gap is 2.08 eV with the supercell's settings. Unless it is said below, a deep level stays put while those edges move, so its depth changes by that edge's shift.", "At a charge of 0, it has 1 Se at 1.88 Å and 2 Mg at 2.09 Å, where Se had 1 Se at 2.38 Å and 3 Mg at 2.73 Å (of which 1 Mg is now 3.32 Å away), and lies 0.4 Å off the site. At a charge of −1, with one unpaired electron and 89% of the atoms' spin on one Se and one O, it has 3 Mg at 2.00 Å, where Se had 1 Se at 2.38 Å and 3 Mg at 2.73 Å (of which 1 Se is now 2.67 Å away), and lies 0.3 Å off the site. At a charge of −2, it has 3 Mg at 1.93 Å, where Se had 1 Se at 2.38 Å and 3 Mg at 2.73 Å (of which 1 Se is now 3.13 Å away), and lies 0.7 Å off the site, and 3 Mg atoms have moved 0.7 to 0.8 Å towards the defect's site.", "At a charge of −2 the defect can capture a hole from the valence-band top, which frees 1.46 eV. The atoms then move, by 3.2 amu^½ Å in mass-weighted distance, and give 0.50 eV to phonons, so the emission peaks at 0.96 eV. Of that relaxation, 0.11 eV is the correction for the cell's size, mostly for the ions' polarisation beyond it. The motion and its forces are only those within the cell. By the forces that set off that motion, the phonons' mean energy is 24 meV, and so the Huang–Rhys factor is 21. That makes the band 0.26 eV wide at half its height in the cold, and 0.39 eV at 300 K. The two states' parabolas cross 0.46 eV up, which is the classical barrier to capture without light. Any error in HSE06's gap passes into these energies. Stiff modes rule the phonons' mean energy, so the Huang–Rhys factor is a lower bound. In our tests in GaN, this method's emission peaks were 0.15 to 0.9 eV too low.", "O₂ is taken as no richer than at 1000 K and 1 bar, and all else is at 0 K. With the Fermi level less than 0.13 eV below the conduction-band bottom its energy is below zero, so it would form until it had pushed the Fermi level back."], "on_the_method": {"known_error": "This sort of defect wasn't checked systematically, but donors' levels deeper than 0.1 eV were 0.4 eV from measured ones on average, and anion vacancies' 0.6 eV; formation energies were 0.5 eV off for Schottky and Frenkel pairs, nearly all in halides, and a like calculation of neutral oxygen vacancies was 0.8 eV off."}}, "run_times": {"this_property": ["Our DFT code, r²SCAN single point (12 atoms, 32 k-points): 5 s on 4 vCPUs (AMD EPYC).", "Our DFT code, HSE06 single point with band energies (12 atoms, 32 k-points, bands at 2 k-points): 33 s on 16 vCPUs (AMD EPYC).", "Our DFT code, r²SCAN single point with band energies (12 atoms, 5×5×5 k-mesh, bands at 4 k-points): 9 s on 4 vCPUs (AMD EPYC).", "Our DFT code, r²SCAN DFPT Γ-point phonons, permittivity and Born charges with their ground state (12 atoms, 54 k-points, further k-points of its own for the field's response): 22 s on 16 vCPUs (AMD EPYC).", "pydefect, finite-size charge corrections, 19 runs: 1 to 3 s each on 4 vCPUs (AMD EPYC), summing to 39 s.", "Its runs, timed or not, include those on the perfect crystal, and any on an element, but not those behind its hull of competing phases."]}}